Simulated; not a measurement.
{"material": "amorphous SiO₂/largely crystalline HfO₂ with an oxide layer of 75% Pa and 25% Ga", "family": "dipole layers between amorphous silica and largely crystalline hafnia", "design": {"dopant": "Pa", "codopant": "Ga", "share": 25}, "added_cations_1e14_per_cm2": {"Ga": 1.81, "Pa": 5.44}, "method": "Learned potentials made this structure. NEP89 quenched the two films, and PET-MAD relaxed them, and then, with every mass set to 25 u, melted the middle of the stack at 5000 K, held it at 3200 K for 4.5 ps, cooled it to 1400 K in 9 ps and then to 100 K, and relaxed it. r²SCAN at 500 eV (PAW, Γ point, dipole correction) then relaxed it for up to 12 steps, towards 0.12 eV/Å. Atoms tagged 0 stayed where the potentials put them, and those tagged 2 moved as one body. The undoped stacks' and crystalline oxides' values were calculated beforehand in the DFT code, with the same PAW files. A threshold shift is the vacuum step of a blank, which is the same stack with a layer of HfO₂, less this stack's.", "check_against_measurements": "This method missed its check: for six elements, differences between mean shifts were 0.32 V off, where 0.25 was allowed and predicting no change gives 0.44. That supports a large change's direction, and not its size. The other quantities are unchecked. No measured shift was compared for Ga. No measured shift was compared for Pa.", "limits": "There is no silicon channel, gate metal or fixed charge, and the layer was put at the interface by hand. The potentials have no explicit long-range electrostatics. PET-MAD's energies favour large dipoles more than r²SCAN's do, so it probably exaggerates differences between layers. The slab's free faces can set its gap. The melt's height is fixed by an assumed volume for each oxide, which the added thickness mostly repeats.", "note": "This is one small glass. Its step scatters from glass to glass by 0.6 to 1.2 V, depending on the layer, so only the mean of many is a prediction. A state's shares are as the DFT code divides it among the atoms, and another division would give other shares.", "zero_of_the_shifts": "The blank only adds HfO₂ to HfO₂, which should shift nothing, yet its vacuum step lies 0.26 ± 0.05 V from that of the stack with no layer, for an unknown cause. So the zero of these shifts is unsure by about that much, and those from the blank were mostly more negative than the measured ones. This layer's mean shift is negative from the blank and positive from the stack with no layer, so the calculation doesn't show which way it moves a threshold.", "threshold_shift_of_all_cells_V": {"mean": -0.136, "standard_error": 0.065, "cells": 128, "mean_from_the_stack_with_no_layer": 0.129}, "r2SCAN": {"vacuum_step_hafnia_less_silica_eV": -0.716, "slab_gap_eV": 2.461, "highest_filled_state_shares": {"Si": 0.0, "O": 0.94, "Hf": 0.05, "Pa": 0.0, "Ga": 0.0}, "lowest_empty_state_shares": {"Si": 0.0, "O": 0.12, "Hf": 0.01, "Pa": 0.87, "Ga": 0.0}, "threshold_shift_V": -0.246, "largest_force_left_eV_per_angstrom": 0.049, "dopants": {"Ga": {"effective_coordination_number": 4.87, "oxygen_bond_angstrom": 1.923, "share_of_its_oxygens_on_Si": 0.33, "share_of_its_oxygens_on_Hf": 0.67}, "Pa": {"effective_coordination_number": 5.38, "oxygen_bond_angstrom": 2.192, "share_of_its_oxygens_on_Si": 0.25, "share_of_its_oxygens_on_Hf": 0.75}}, "Si_O_Si_bridges": 39, "oxygens_on_one_Si": 18, "O_O_bonds": 0}, "structure_from_the_learned_potentials": {"cell_angstrom": [10.5, 10.5, 29.0], "elements": "Si O Si O O Si Si O Si O O O O Si O Si O O O O Si O Si O O Si Si Si O O O O Si O O Si O O O Si O O O Si O Si O O O O O O O Si Si O O O O O O O Si Si Si O Si O O Si O O Hf Hf Hf Hf Hf O O O Hf Hf O Hf Hf O O O O O O Hf O O O O O O Hf Hf O Hf O O O O O O Hf O O O Hf O Hf O Hf Hf O O O O O Hf O Hf O O O O O Hf Hf O Hf Hf O O O O O O O O Pa O Pa O O Ga O Pa Pa O O O O O O Pa O Ga O Pa O O O O O O", "tags": "11110010100100000000010111100001010100101010001010110011000111111111001122212222211122112112121211111212111212122212112122121212122112212111212211111111111111111111111111", "positions_angstrom": [[7.886, 5.168, 8.667], [0.094, 7.163, 13.207], [1.276, 1.949, 10.589], [9.189, 0.172, 12.614], [0.617, 8.298, 5.592], [5.634, 7.336, 8.273], [4.996, 7.263, 15.373], [6.863, 6.361, 8.722], [8.05, 8.562, 14.392], [8.092, 10.269, 7.668], [0.619, 5.64, 5.728], [4.935, 7.936, 9.602], [3.835, 1.949, 5.102], [0.667, 4.243, 6.558], [4.625, 6.351, 7.447], [8.202, 0.136, 6.074], [4.425, 3.103, 7.343], [7.179, 9.641, 5.262], [0.771, 4.534, 8.156], [8.822, 2.155, 8.302], [4.677, 1.736, 8.182], [3.577, 6.522, 14.997], [8.435, 2.931, 6.936], [2.572, 9.118, 9.481], [1.244, 5.642, 15.277], [0.897, 4.819, 11.285], [3.96, 1.193, 11.19], [1.352, 7.004, 6.188], [7.817, 1.752, 5.951], [5.42, 7.312, 5.1], [9.778, 3.491, 6.236], [0.063, 9.291, 10.243], [3.579, 0.453, 5.745], [4.656, 1.86, 12.493], [2.006, 3.444, 6.125], [3.817, 8.758, 10.448], [9.753, 10.49, 5.594], [1.272, 7.04, 7.821], [3.31, 7.874, 11.724], [5.799, 8.831, 5.667], [4.434, 10.146, 11.022], [2.869, 7.014, 5.639], [2.376, 1.325, 11.607], [7.788, 0.97, 8.717], [6.238, 1.427, 8.506], [0.658, 9.84, 6.09], [7.957, 4.474, 10.144], [2.009, 0.063, 5.535], [9.271, 5.994, 8.388], [0.725, 9.852, 7.699], [8.021, 0.545, 10.253], [1.538, 8.378, 15.335], [3.978, 0.544, 7.323], [3.627, 3.347, 5.948], [7.318, 4.375, 18.622], [1.451, 1.027, 9.283], [5.976, 8.555, 7.26], [4.214, 4.76, 5.349], [7.401, 4.099, 7.459], [4.731, 5.97, 19.322], [8.159, 8.231, 12.817], [4.106, 1.901, 9.715], [8.286, 4.121, 11.698], [0.364, 5.998, 8.683], [8.854, 1.246, 11.469], [1.805, 5.233, 12.536], [1.177, 9.912, 9.226], [9.912, 4.451, 11.949], [4.566, 9.791, 5.184], [4.319, 6.324, 5.844], [1.53, 3.552, 10.522], [0.68, 6.081, 10.269], [6.964, 4.484, 22.368], [9.552, 2.731, 23.466], [4.301, 9.733, 23.459], [0.309, 0.32, 18.978], [9.554, 9.73, 23.464], [8.405, 0.984, 23.892], [5.555, 6.232, 21.883], [2.834, 6.233, 22.079], [1.718, 4.484, 22.37], [6.034, 7.295, 18.694], [8.544, 3.338, 18.162], [7.814, 10.135, 18.968], [9.551, 6.229, 23.466], [5.596, 4.486, 23.843], [2.3, 3.406, 14.649], [2.16, 4.561, 20.287], [0.345, 7.986, 23.832], [2.874, 7.668, 17.746], [10.119, 2.111, 15.727], [1.718, 7.984, 22.363], [4.228, 0.067, 17.739], [8.404, 4.484, 23.894], [4.484, 8.581, 19.672], [0.344, 4.479, 23.84], [2.347, 4.988, 17.873], [7.42, 4.066, 20.213], [9.346, 3.03, 20.119], [10.207, 7.054, 15.692], [0.512, 2.044, 13.381], [6.967, 7.978, 22.364], [7.617, 5.957, 18.419], [2.831, 2.736, 22.082], [1.322, 10.399, 17.29], [7.055, 9.721, 14.789], [2.048, 0.745, 20.116], [0.306, 2.726, 21.884], [2.365, 3.145, 18.93], [8.086, 6.23, 22.072], [1.436, 7.648, 20.187], [5.552, 2.742, 21.883], [6.968, 0.984, 22.365], [2.831, 9.734, 22.071], [5.077, 2.158, 17.458], [5.594, 0.985, 23.831], [9.919, 8.845, 12.099], [2.861, 9.268, 16.734], [8.405, 7.976, 23.892], [9.103, 1.065, 20.071], [8.08, 2.735, 22.078], [3.154, 7.987, 23.89], [6.62, 9.032, 17.682], [4.302, 2.735, 23.469], [9.343, 5.111, 15.285], [1.715, 0.983, 22.365], [6.869, 1.068, 17.395], [3.154, 0.982, 23.89], [4.615, 8.835, 15.58], [0.303, 9.735, 21.879], [5.595, 7.984, 23.836], [2.842, 6.387, 19.333], [3.946, 2.138, 14.324], [3.154, 4.487, 23.9], [4.303, 6.234, 23.468], [3.022, 4.746, 15.976], [5.554, 9.729, 21.876], [4.183, 2.198, 19.32], [0.491, 2.453, 18.903], [9.96, 5.013, 19.764], [0.31, 6.229, 21.886], [10.254, 7.017, 17.609], [0.345, 0.978, 23.838], [8.077, 9.731, 22.082], [6.947, 4.999, 14.988], [3.23, 2.866, 16.995], [0.124, 3.784, 14.33], [8.041, 2.546, 11.987], [10.219, 1.835, 10.894], [8.504, 2.009, 16.802], [1.14, 9.487, 12.96], [2.138, 7.313, 13.402], [4.295, 0.03, 19.959], [4.82, 3.957, 15.045], [5.59, 6.557, 16.692], [6.048, 3.885, 17.755], [7.511, 4.857, 12.885], [5.146, 1.228, 15.569], [7.617, 3.158, 15.479], [0.56, 0.266, 14.693], [7.334, 8.121, 20.071], [6.045, 10.128, 16.221], [8.156, 7.216, 15.336], [9.775, 6.99, 19.686], [9.666, 9.103, 19.335], [2.599, 0.598, 14.84], [9.226, 0.438, 17.601], [5.924, 6.747, 14.158], [6.435, 0.61, 20.077], [9.601, 9.085, 14.881]]}, "structure_after_r2SCAN": {"cell_angstrom": [10.5, 10.5, 29.0], "elements": "Si O Si O O Si Si O Si O O O O Si O Si O O O O Si O Si O O Si Si Si O O O O Si O O Si O O O Si O O O Si O Si O O O O O O O Si Si O O O O O O O Si Si Si O Si O O Si O O Hf Hf Hf Hf Hf O O O Hf Hf O Hf Hf O O O O O O Hf O O O O O O Hf Hf O Hf O O O O O O Hf O O O Hf O Hf O Hf Hf O O O O O Hf O Hf O O O O O Hf Hf O Hf Hf O O O O O O O O Pa O Pa O O Ga O Pa Pa O O O O O O Pa O Ga O Pa O O O O O O", "tags": "11110010100100000000010111100001010100101010001010110011000111111111001122212222211122112112121211111212111212122212112122121212122112212111212211111111111111111111111111", "positions_angstrom": [[7.903, 5.186, 8.632], [0.17, 7.29, 13.135], [1.325, 2.034, 10.514], [9.38, 0.344, 12.601], [0.617, 8.298, 5.592], [5.634, 7.336, 8.273], [5.178, 7.498, 15.197], [6.863, 6.361, 8.722], [8.15, 8.738, 14.286], [8.092, 10.269, 7.668], [0.619, 5.64, 5.728], [4.974, 7.987, 9.586], [3.835, 1.949, 5.102], [0.667, 4.243, 6.558], [4.625, 6.351, 7.447], [8.202, 0.136, 6.074], [4.425, 3.103, 7.343], [7.179, 9.641, 5.262], [0.771, 4.534, 8.156], [8.822, 2.155, 8.302], [4.677, 1.736, 8.182], [3.751, 6.789, 14.775], [8.435, 2.931, 6.936], [2.656, 9.254, 9.423], [1.435, 5.88, 15.16], [0.952, 4.887, 11.249], [3.984, 1.244, 11.165], [1.352, 7.004, 6.188], [7.817, 1.752, 5.951], [5.42, 7.312, 5.1], [9.778, 3.491, 6.236], [0.155, 9.419, 10.231], [3.579, 0.453, 5.745], [4.655, 1.984, 12.435], [2.006, 3.444, 6.125], [3.875, 8.847, 10.401], [9.753, 10.49, 5.594], [1.272, 7.04, 7.821], [3.342, 7.926, 11.631], [5.799, 8.831, 5.667], [4.508, 10.208, 11.027], [2.869, 7.014, 5.639], [2.386, 1.312, 11.51], [7.788, 0.97, 8.717], [6.238, 1.427, 8.506], [0.658, 9.84, 6.09], [8.052, 4.504, 10.101], [2.009, 0.063, 5.535], [9.271, 6.024, 8.31], [0.725, 9.852, 7.699], [8.069, 0.584, 10.264], [1.656, 8.602, 15.242], [3.978, 0.544, 7.323], [3.627, 3.347, 5.948], [7.55, 4.624, 18.432], [1.477, 1.146, 9.174], [5.976, 8.555, 7.26], [4.214, 4.76, 5.349], [7.401, 4.099, 7.459], [4.97, 6.141, 19.128], [8.23, 8.404, 12.707], [4.118, 1.948, 9.699], [8.356, 4.189, 11.66], [0.351, 6.005, 8.653], [8.926, 1.35, 11.429], [1.825, 5.341, 12.513], [1.246, 10.021, 9.187], [9.988, 4.481, 11.934], [4.566, 9.791, 5.184], [4.319, 6.324, 5.844], [1.635, 3.63, 10.511], [0.664, 6.123, 10.234], [7.2, 4.771, 22.173], [9.788, 3.018, 23.272], [4.537, 10.02, 23.265], [0.523, 0.567, 18.811], [9.79, 10.018, 23.269], [8.641, 1.271, 23.697], [5.791, 6.519, 21.689], [3.069, 6.52, 21.884], [1.954, 4.771, 22.176], [6.231, 7.513, 18.528], [8.778, 3.595, 17.972], [8.028, 10.366, 18.785], [9.787, 6.517, 23.271], [5.831, 4.774, 23.648], [2.484, 3.635, 14.626], [2.4, 4.831, 20.105], [0.581, 8.273, 23.638], [3.138, 7.894, 17.558], [10.345, 2.371, 15.62], [1.954, 8.271, 22.168], [4.425, 0.25, 17.636], [8.639, 4.771, 23.7], [4.654, 8.719, 19.544], [0.58, 4.766, 23.646], [2.6, 5.244, 17.726], [7.64, 4.334, 20.018], [9.581, 3.3, 19.934], [10.327, 7.254, 15.578], [0.71, 2.202, 13.336], [7.203, 8.266, 22.17], [7.828, 6.204, 18.204], [3.067, 3.023, 21.888], [1.508, 10.623, 17.114], [7.205, 9.951, 14.643], [2.267, 0.997, 19.925], [0.542, 3.013, 21.69], [2.611, 3.386, 18.791], [8.321, 6.517, 21.878], [1.645, 7.917, 19.985], [5.788, 3.029, 21.689], [7.204, 1.271, 22.17], [3.066, 10.022, 21.877], [5.324, 2.377, 17.393], [5.83, 1.272, 23.637], [10.016, 8.992, 12.072], [3.057, 9.495, 16.559], [8.641, 8.264, 23.697], [9.281, 1.336, 19.846], [8.316, 3.022, 21.883], [3.39, 8.274, 23.695], [6.8, 9.25, 17.512], [4.537, 3.022, 23.274], [9.498, 5.332, 15.131], [1.951, 1.27, 22.17], [7.1, 1.287, 17.228], [3.39, 1.269, 23.696], [4.794, 9.065, 15.407], [0.539, 10.022, 21.684], [5.831, 8.271, 23.641], [3.101, 6.651, 19.191], [4.074, 2.34, 14.288], [3.39, 4.774, 23.705], [4.539, 6.521, 23.274], [3.276, 5.039, 15.856], [5.79, 10.016, 21.682], [4.397, 2.411, 19.192], [0.727, 2.707, 18.736], [10.177, 5.275, 19.601], [0.546, 6.516, 21.691], [10.445, 7.244, 17.488], [0.581, 1.266, 23.644], [8.313, 10.018, 21.888], [7.108, 5.184, 14.904], [3.527, 3.139, 16.869], [0.36, 4.0, 14.263], [8.086, 2.621, 11.963], [10.256, 1.964, 10.795], [8.708, 2.235, 16.637], [1.295, 9.583, 12.902], [2.203, 7.487, 13.331], [4.496, 0.199, 19.822], [5.017, 4.211, 14.879], [5.682, 6.728, 16.522], [6.301, 4.124, 17.534], [7.591, 4.994, 12.803], [5.308, 1.444, 15.487], [7.812, 3.342, 15.301], [0.711, 0.446, 14.608], [7.56, 8.36, 19.883], [6.22, 10.364, 16.085], [8.274, 7.436, 15.287], [9.974, 7.252, 19.555], [9.876, 9.361, 19.157], [2.753, 0.764, 14.753], [9.446, 0.654, 17.393], [6.148, 6.972, 14.032], [6.588, 0.846, 19.832], [9.73, 9.251, 14.694]]}, "run_times": ["melt and quench of 2 cells with the learned potential PET-MAD, 64 runs (170 atoms): 2,707 to 6,638 s each on 4 vCPUs (AMD EPYC, Intel Xeon).", "r²SCAN relaxation, 128 runs (170 atoms): 291 to 1,567 s each on 16 vCPUs (AMD EPYC, Intel Xeon).", "HSE06 single point, 4 runs (170 atoms): 476 to 1,054 s each on 16 vCPUs (AMD EPYC, Intel Xeon)."]}